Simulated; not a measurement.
{"title": "Co-reactant's ligand exchange, on α-cristobalite SiO₂(101) with 4.9 single silanols per nm²: first As(NMe₂)₃ binds at O–H and loses NMe₂ as HNMe₂; and in this step H₂O replaces the grafted group's NMe₂ with OH, releasing HNMe₂", "sort": "co-reactant's ligand exchange", "process": "Steps of this sort occur in a co-reactant's half-cycle of atomic layer deposition. These molecules and this surface are one of many combinations that were calculated for comparison, and need not be a working process.", "equation": "O–As(NMe₂)₂* + H₂O → O–As(NMe₂)(OH)* + HNMe₂", "notation": "A star marks what is bound to the surface. The atoms before a grafted atom count the surface's hydrogens that its ligands have taken, and it may be bonded to more. NMe₂ is dimethylamido.", "surface": "α-cristobalite SiO₂(101) with 4.9 single silanols per nm², carrying the product of O–H* + As(NMe₂)₃ → O–As(NMe₂)₂* + HNMe₂. Its As atom is bonded to one O of the face's own", "molecules": ["As(NMe₂)₃, tris(dimethylamino)arsine", "H₂O, water", "HNMe₂, dimethylamine"], "series": [{"series": "on α-cristobalite SiO₂(101) with 4.9 single silanols per nm²: first M(NMe₂)₃ binds at O–H and loses NMe₂ as HNMe₂; and in this step H₂O replaces the grafted group's NMe₂ with OH, releasing HNMe₂", "what_changes": "the central atom M", "here": "As"}, {"series": "on α-cristobalite SiO₂(101) with 4.9 single silanols per nm²: first AsL₃ binds at O–H and loses L as HL; and in this step H₂O replaces the grafted group's L with OH, releasing HL", "what_changes": "the ligand L", "here": "NMe₂"}, {"series": "on α-cristobalite SiO₂(101) with 4.9 single silanols per nm²: first As(NMe₂)₃ binds at O–H and loses NMe₂ as HNMe₂; and in this step H₂O replaces the grafted group's NMe₂ with OH, releasing HNMe₂, with or without a helper, whose own adsorption counts in energies from the gas", "what_changes": "the helping molecule", "here": "none"}], "method": {"slab": "The slab was cut from the bulk crystal, with two sheets of tetrahedra. Its lowest layers are held at the bulk's places, and their cut bonds are capped with H. Its top was annealed with the learned potential PET-MAD-S 1.6, and r²SCAN+rVV10 then chose among several forms. The cell has r²SCAN+rVV10's own lattice constants. For this record DFT relaxed all but the 40 held atoms of the slab's 130 (Si₃₂AsC₄H₂₇N₂O₆₄), in a periodic cell of 12.86 by 12.86 Å at 99° (1.63 nm²) that is 25 Å high. Any DFT that went into making the slab beforehand, as for its lattice constants, was done in our DFT code, another plane-wave PAW code.", "dft": "Plane-wave PAW DFT in VASP 6.6.1, with a cutoff of 500 eV, the Γ point alone, Gaussian smearing of 0.01 eV and a dipole correction. Each gas is one molecule in a box, at the same cutoff. The PAW datasets are VASP's As_d, C_GW_new, H_GW, N_GW_new, O_GW_new and Si, whose projectors are applied in real space on slabs. Structures were converged on r²SCAN+rVV10's own forces, to 0.03 eV/Å unless a doubt says otherwise, by our optimiser, in which a learned potential only chooses the next point. Each energy is then a single point from a fresh start, with its total moment held at a whole number. Where a closed shell on a slab had orbitals that polarise easily, or a narrow gap, a start with opposed moments was tried too, and a triplet if that won, if the gap was narrow or, in r²SCAN+rVV10, if one atom had filled and empty levels close together. A molecule with a small gap was tried at other total moments. Other methods began from r²SCAN+rVV10's moments, and on a slab kept an open shell's total. The lowest state is given, and that search can miss a lower one. The values in HSE06-D3(BJ), rev-vdW-DF2 and RPBE are such single points on r²SCAN+rVV10's structures, and not those methods' own minima or saddles. RPBE has no dispersion term, so can put a state that dispersion binds, as it does a large adsorbed molecule, far too high. Short launches in RPBE start each run, seed its spins, and print the charges of r²SCAN+rVV10's orbitals, which they then hold still. Their energies and forces, of which VASP can warn, aren't used.", "search": "Paths were searched with the potential PET-MAD (PET-MAD-S 1.6, learned from r²SCAN without spin), with D3(BJ) added. From 4 choices of reacting atoms it relaxed 217 poses with the bonds half made, tried to climb from 33 of them to saddles, and drove the bonds from 20 other starts, and found 37 paths, repeats included. The choices were of these sorts: at the grafted As, with the molecule's hydrogen going straight to the NMe₂; at the grafted As, with the molecule's proton passed on by an OH bonded to one Si. A second learned potential made 150 further searches for saddles and relaxed 200 poses of the adsorbed gas. The path that is given began as the second potential's proposal. 5 of the lowest paths were then tried in DFT. The record gives one that runs downhill from the gas if there is one, and otherwise the lowest, preferring those without side reactions. Each saddle has a negative curvature in DFT, and was followed down on both sides. A lower path, or another reaction altogether, may exist. Any barrier between the gas and the path's start wasn't searched for in DFT.", "clusters": "A value “on a cluster” is the slab's in HSE06-D3(BJ), plus the named method's less HSE06-D3(BJ)'s on C2H15AsN2O3Si, which is cut from each structure around the reacting atoms, with H on its 6 cut bonds. A gas is its own cluster. Those runs are PySCF's, all-electron and scalar-relativistic (X2C), with density fitting and no counterpoise correction. The functionals are in x2c-TZVPPall with added diffuse functions, and the VV10 and rVV10 terms are evaluated on densities that were converged without them. CCSD(T) is on restricted Hartree–Fock orbitals in x2c-TZVPPall, with a frozen core, and without the empty natural orbitals that MP2 and HSE06 hardly fill. MP2 adds those orbitals and the step to x2c-QZVPPall with diffuse functions, without extrapolating. Whatever the cluster leaves out, such as most of a molecule's binding by dispersion, stays the hybrid's. As a test of the cut, the change from r²SCAN+rVV10 to HSE06-D3(BJ) in the barrier differs by 0.04 eV between cluster and slab, or 4% of that value. In six other cases, ωB97M-V's values on a cluster lay a mean 0.07 eV (6%) from its values on the whole slab in our DFT code, mostly binding more, and 0.19 eV (25%) for one adsorption.", "zero_point_terms": "They are harmonic, from the vibrations of 18 atoms at and around the reacting bonds, with all the others held. Each is for r²SCAN+rVV10's own states, and needn't suit a method whose value is between others. DFT's are from central differences of 0.03 Å, which soften the turning of an X–H, so that a free H₂'s or HF's reads up to about 200i cm⁻¹. "}, "known_errors": ["This sort of step missed our check against measurements. Against 4 measured apparent activation energies, of silanes with silica's OH and of water with Al–CH₃, with zero-point terms added, r²SCAN+rVV10 was off by 0.27 eV on average (31% of their mean size), and too low in 2. On the same structures the error was 0.26 eV (30%) in HSE06-D3(BJ), 0.28 eV (33%) in rev-vdW-DF2, 0.48 eV (56%) in RPBE. Of 5 differences over 0.3 eV between those cases, r²SCAN+rVV10 had the right sign in 3, and was off by 0.45 eV (55%) on average. One reference was measured in supercritical CO₂, and one is our slope through two measured rates. No barrier of a metal precursor, or on a nitride, was checked. As a rough test of energies, one molecule's ligand exchanges in r²SCAN+rVV10 released this share of a whole cycle's measured heat, which includes the film's condensation: 72% for Al₂O₃. These checks, and any counts of repeated searches, are from calculations in our DFT code, another code. On our DFT code's structures for 81 cases, VASP's barriers and energies differed from that code's by a mean 0.016 eV in r²SCAN+rVV10 (1.4% of their mean size), by 0.009 eV or less in HSE06-D3(BJ) and RPBE (under 1%), and by 0.031 eV in rev-vdW-DF2 (3%). In the 38 quickest of 64 cases that were repeated whole, r²SCAN+rVV10's values differed by a median 0.013 eV (1%). But three of those searches ended with another path or site, and had values up to fourfold, or 1.5 eV, apart.", "In 97 random steps of this kind, searched with one potential, a second search with twice the tries found a path more than 0.1 eV lower, or one with no barrier, in 16, where barriers averaged 0.9 eV. Three slower ones hadn't ended, and neither search can find a mechanism that wasn't among its routes.", "In our DFT code, a finer k-mesh moved barriers and reaction energies by under 0.01 eV on average (under 1%), and by 0.17 eV at most.", "Energies are electronic ones, extrapolated to no smearing, with no zero-point, thermal or entropy terms and no spin–orbit coupling. They hold for this slab and coverage, and the slab's size wasn't varied for this case."], "doubts": ["Some of these results are doubtful; see the notes after them."], "reacting_bonds": {"site_and_mechanism": "at the grafted As, with the molecule's proton passed on by an OH bonded to one Si", "bonds_to_form": ["As112–O131", "H132–O105", "H109–N123"], "bonds_to_break": ["O131–H132", "O105–H109"], "bonds_free_to_break_or_stay": ["As112–N123"]}, "outcome": "One saddle was found on the path.", "values": [{"quantity": "barrier", "definition": "The energy of the saddle less that of the adsorbed complex. The path itself starts 0.09 eV above the latter, and no barrier between those two was calculated.", "eV": {"r²SCAN+rVV10": 1.0, "CCSD(T) on a cluster": 1.29, "HSE06-D3(BJ)": 1.2, "rev-vdW-DF2": 0.96, "RPBE": 1.3, "ωB97M-V on a cluster": 1.18}, "agreement": "The slab's 3 methods with dispersion span 0.24 eV, or 24% of r²SCAN+rVV10's value.", "zero_point_term_to_add_eV": {"r²SCAN+rVV10": 0.01}}, {"quantity": "saddle's energy from the gas", "definition": "The energy of the saddle less that of the reactants apart. It's negative where the saddle lies below the gas's level.", "eV": {"r²SCAN+rVV10": 0.2, "CCSD(T) on a cluster": 0.55, "HSE06-D3(BJ)": 0.44, "rev-vdW-DF2": 0.23, "RPBE": 0.95, "ωB97M-V on a cluster": 0.45}, "agreement": "The slab's 3 methods with dispersion agree on the sign, and span 0.24 eV, or 120% of r²SCAN+rVV10's value. RPBE, without dispersion, has the same sign as r²SCAN+rVV10.", "zero_point_term_to_add_eV": {"r²SCAN+rVV10": 0.11}}, {"quantity": "reverse barrier", "definition": "The energy of the saddle less that of the path's end.", "eV": {"r²SCAN+rVV10": 0.02, "CCSD(T) on a cluster": 0.05, "HSE06-D3(BJ)": 0.03, "rev-vdW-DF2": 0.01, "RPBE": 0.01, "ωB97M-V on a cluster": 0.05}, "agreement": "The slab's 3 methods with dispersion span 0.02 eV.", "zero_point_term_to_add_eV": {"r²SCAN+rVV10": -0.05}}, {"quantity": "adsorption energy", "definition": "The energy of the adsorbed complex less that of the reactants apart. It's negative where the gas binds, before it reacts. Only places near the reacting sites were searched.", "eV": {"r²SCAN+rVV10": -0.8, "CCSD(T) on a cluster": -0.73, "HSE06-D3(BJ)": -0.76, "rev-vdW-DF2": -0.74, "RPBE": -0.35, "ωB97M-V on a cluster": -0.73}, "agreement": "The slab's 3 methods with dispersion agree on the sign, and span 0.06 eV, or 8% of r²SCAN+rVV10's value. RPBE, without dispersion, has the same sign as r²SCAN+rVV10.", "zero_point_term_to_add_eV": {"r²SCAN+rVV10": 0.1}}, {"quantity": "reaction energy", "definition": "The energy of the products apart less that of the reactants apart. It's negative where the step releases energy. The surface after was relaxed from this path's end, and may not be in its lowest form.", "eV": {"r²SCAN+rVV10": 0.08, "CCSD(T) on a cluster": 0.12, "HSE06-D3(BJ)": 0.09, "rev-vdW-DF2": 0.13, "RPBE": -0.34, "ωB97M-V on a cluster": 0.03}, "agreement": "The slab's 3 methods with dispersion agree on the sign, and span 0.05 eV. RPBE, without dispersion, has the opposite sign to r²SCAN+rVV10.", "zero_point_term_to_add_eV": {"r²SCAN+rVV10": 0.07}}, {"quantity": "reaction energy to the lowest product found", "definition": "The same equation's energy, to the lowest product of a separate search over sites and conformers, which a learned potential proposed and DFT relaxed. No path to that product was calculated. This case's series take this value. Its route or site, before it relaxed: at the grafted As, with the molecule's hydrogen going straight to the NMe₂. In it As112 is bonded to O98, O131 and N114; O131 is bonded to H133 and As112.", "eV": {"r²SCAN+rVV10": -0.27, "HSE06-D3(BJ)": -0.18, "rev-vdW-DF2": -0.2, "RPBE": -0.45}, "agreement": "The slab's 3 methods with dispersion agree on the sign, and span 0.09 eV, or 33% of r²SCAN+rVV10's value. RPBE, without dispersion, has the same sign as r²SCAN+rVV10."}, {"quantity": "reaction energy before anything leaves", "definition": "The energy of the path's end less that of the reactants apart.", "eV": {"r²SCAN+rVV10": 0.18, "CCSD(T) on a cluster": 0.5, "HSE06-D3(BJ)": 0.41, "rev-vdW-DF2": 0.22, "RPBE": 0.94, "ωB97M-V on a cluster": 0.4}, "agreement": "The slab's 3 methods with dispersion agree on the sign, and span 0.23 eV, or 128% of r²SCAN+rVV10's value. RPBE, without dispersion, has the same sign as r²SCAN+rVV10.", "zero_point_term_to_add_eV": {"r²SCAN+rVV10": 0.16}}, {"quantity": "desorption energy of what leaves", "definition": "The energy of the products apart less that of the path's end. It includes the surface's relaxation afterwards, and no barrier to it was searched for.", "eV": {"r²SCAN+rVV10": -0.1, "CCSD(T) on a cluster": -0.38, "HSE06-D3(BJ)": -0.32, "rev-vdW-DF2": -0.09, "RPBE": -1.29, "ωB97M-V on a cluster": -0.38}, "agreement": "The slab's 3 methods with dispersion agree on the sign, and span 0.23 eV. RPBE, without dispersion, has the same sign as r²SCAN+rVV10.", "zero_point_term_to_add_eV": {"r²SCAN+rVV10": -0.09}}], "rate_constants": {"about": "log₁₀ of rates in s⁻¹ over one saddle at one site, by harmonic transition-state theory. Each takes its method's energies, and r²SCAN+rVV10's quantum vibrations of the atoms that the zero-point terms cover, with those under 50 cm⁻¹ raised to that. The spread is that of the methods with dispersion. It isn't the whole error, since tunnelling, other paths, anharmonic motion and the other atoms' entropy are left out. None is given where a barrier is too low for the theory, or from a molecule that the method binds by under 3kT. They haven't been checked against measurements, and aren't rates of growth or etching.", "tables": [{"of": "From the gas over the saddle. It's for a free site and an ideal gas at 1 Torr, and holds while adsorbed molecules mostly desorb again. None is given where they would mostly fill the site.", "rates": [{"celsius": 100, "log10_per_second": {"r²SCAN+rVV10": -1.8, "CCSD(T) on a cluster": -6.6, "HSE06-D3(BJ)": -5.0, "rev-vdW-DF2": -2.2, "RPBE": -11.9, "ωB97M-V on a cluster": -5.2}, "spread_in_decades": 4.8}, {"celsius": 200, "log10_per_second": {"r²SCAN+rVV10": -1.0, "CCSD(T) on a cluster": -4.8, "HSE06-D3(BJ)": -3.6, "rev-vdW-DF2": -1.3, "RPBE": -9.0, "ωB97M-V on a cluster": -3.7}, "spread_in_decades": 3.8}, {"celsius": 300, "log10_per_second": {"r²SCAN+rVV10": -0.5, "CCSD(T) on a cluster": -3.6, "HSE06-D3(BJ)": -2.6, "rev-vdW-DF2": -0.7, "RPBE": -7.1, "ωB97M-V on a cluster": -2.7}, "spread_in_decades": 3.1}, {"celsius": 400, "log10_per_second": {"r²SCAN+rVV10": -0.1, "CCSD(T) on a cluster": -2.7, "HSE06-D3(BJ)": -1.9, "rev-vdW-DF2": -0.3, "RPBE": -5.7, "ωB97M-V on a cluster": -2.0}, "spread_in_decades": 2.6}]}, {"of": "From the adsorbed complex over the saddle. The molecule can desorb instead, so this doesn't rank gases by how readily they react.", "rates": [{"celsius": 100, "log10_per_second": {"r²SCAN+rVV10": -1.2, "CCSD(T) on a cluster": -5.1, "HSE06-D3(BJ)": -3.9, "rev-vdW-DF2": -0.7, "RPBE": -5.2, "ωB97M-V on a cluster": -3.7}, "spread_in_decades": 4.4}, {"celsius": 200, "log10_per_second": {"r²SCAN+rVV10": 1.7, "CCSD(T) on a cluster": -1.4, "HSE06-D3(BJ)": -0.4, "rev-vdW-DF2": 2.1, "RPBE": -1.5, "ωB97M-V on a cluster": -0.3}, "spread_in_decades": 3.5}, {"celsius": 300, "log10_per_second": {"r²SCAN+rVV10": 3.6, "CCSD(T) on a cluster": 1.0, "HSE06-D3(BJ)": 1.8, "rev-vdW-DF2": 3.9, "RPBE": 0.9, "ωB97M-V on a cluster": 2.0}, "spread_in_decades": 2.9}, {"celsius": 400, "log10_per_second": {"r²SCAN+rVV10": 4.9, "CCSD(T) on a cluster": 2.7, "HSE06-D3(BJ)": 3.4, "rev-vdW-DF2": 5.2, "RPBE": 2.7, "ωB97M-V on a cluster": 3.5}, "spread_in_decades": 2.5}]}]}, "notes": ["HSE06-D3(BJ)'s exact exchange is on VASP's coarser grid (PRECFOCK = Fast). "], "states": {"about": "All of these are r²SCAN+rVV10's, unless a key names another method. An atom's number is its place in the cell, and a bonded neighbour is any atom within about 1.3 times the sum of the covalent radii, which at a saddle can be a mere contact. Energies count from the surface before the step, with any arriving gas far away. An imaginary wavenumber is from DFT's curvature along a direction that the optimiser's model gave, so its size is roughly a lower limit. Stiff vibrations are the harmonic ones above 1300 cm⁻¹, of the atoms around the reacting bonds alone. A slab's gap and edges are those of the whole thin slab at its k-points, surface states and underside included, so they aren't the material's own. Where a molecule has no bound empty level, its LUMO is a state of its box. The dipole is the whole cell's, and is positive where its positive end is on top. Bader's charges are from VASP's smooth valence density, in basins that critic2 found, and in tests lay up to 0.23 e from those of our DFT code (about 6% of Si's, and 10% of H's). ", "in_order": [{"state": "the surface before the step", "is": "a minimum", "lengths_Å": {"H109–N123": 1.64, "O105–H109": 1.02, "As112–N123": 1.89}, "bonded_neighbours_Å": {"O105": "H109 1.02, Si82 1.61", "H109": "O105 1.02", "As112": "O98 1.81, N114 1.82, N123 1.89", "N123": "C124 1.46, C122 1.47, As112 1.89"}, "bader_charges_e": {"O105": -1.52, "H109": 0.67, "As112": 1.58, "N123": -1.24}, "gap_eV": {"r²SCAN+rVV10": 4.34, "HSE06-D3(BJ)": 5.19}, "band_edges_from_the_vacuum_eV": {"r²SCAN+rVV10": {"highest_filled": -5.48, "lowest_empty": -1.14}, "HSE06-D3(BJ)": {"highest_filled": -6.12, "lowest_empty": -0.93}}, "dipole_e_Å": 0.42}, {"state": "the arriving gas", "is": "a molecule of H₂O", "lengths_Å": {"O131–H132": 0.96}, "stiff_vibrations_per_cm": [1629, 3778, 3882], "bonded_neighbours_Å": {"O131": "H132 0.96, H133 0.96", "H132": "O131 0.96"}, "bader_charges_e": {"O131": -1.25, "H132": 0.62}, "homo_lumo_gap_eV": {"r²SCAN+rVV10": 7.19, "HSE06-D3(BJ)": 7.95}}, {"state": "the adsorbed complex", "is": "a minimum off the path, the lowest that was found with the gas whole, which may lie at another site", "energy_eV": -0.8, "lengths_Å": {"O131–H132": 1.0, "H132–O105": 1.66, "O131–H111": 1.75}, "bonded_neighbours_Å": {"O105": "H109 1.03, Si82 1.62", "H111": "O107 0.98", "O131": "H133 0.96, H132 1.00", "H132": "O131 1.00"}, "bader_charges_e": {"O105": -1.52, "H111": 0.68, "O131": -1.32, "H132": 0.68, "sum over the atoms from the gas": 0.01}, "gap_eV": {"r²SCAN+rVV10": 4.42, "HSE06-D3(BJ)": 5.14}, "dipole_e_Å": 0.66}, {"state": "the path's start", "is": "a minimum", "energy_eV": -0.72, "lengths_Å": {"As112–O131": 5.02, "H132–O105": 1.92, "H109–N123": 1.63, "O131–H132": 0.98, "O105–H109": 1.03, "As112–N123": 1.89}}, {"state": "the saddle", "is": "a saddle", "energy_eV": 0.2, "lengths_Å": {"As112–O131": 2.25, "H132–O105": 1.1, "H109–N123": 1.02, "O131–H132": 1.36, "O105–H109": 2.3, "As112–N123": 2.11}, "angles_deg": {"H132–O131–As112": 81, "N123–As112–O131": 73, "O131–H132–O105": 165, "H109–O105–H132": 59, "O105–H109–N123": 122, "As112–N123–H109": 97}, "bonded_neighbours_Å": {"O105": "H132 1.10, Si82 1.59", "H109": "N123 1.02", "As112": "N114 1.82, N123 2.11, O98 1.91, O131 2.25", "N123": "H109 1.02, C124 1.47, C122 1.47, As112 2.11", "O131": "H133 0.96, As112 2.25", "H132": "O105 1.10"}, "bader_charges_e": {"O105": -1.53, "H109": 0.51, "As112": 1.6, "N123": -1.2, "O131": -1.27, "H132": 0.66}, "gap_eV": {"r²SCAN+rVV10": 4.01, "HSE06-D3(BJ)": 4.73}, "dipole_e_Å": 0.49}, {"state": "the path's end", "is": "a minimum", "energy_eV": 0.18, "lengths_Å": {"As112–O131": 2.11, "H132–O105": 1.02, "H109–N123": 1.02, "O131–H132": 1.58, "O105–H109": 2.61, "As112–N123": 2.11}, "bonded_neighbours_Å": {"O105": "H132 1.02, Si82 1.60", "H109": "N123 1.02", "As112": "N114 1.83, N123 2.11, O98 1.97, O131 2.11", "N123": "H109 1.02, C124 1.47, C122 1.47, As112 2.11", "O131": "H133 0.97, As112 2.11", "H132": "O105 1.02"}, "bader_charges_e": {"O105": -1.53, "H109": 0.5, "As112": 1.6, "N123": -1.18, "O131": -1.3, "H132": 0.69}, "gap_eV": {"r²SCAN+rVV10": 3.86, "HSE06-D3(BJ)": 4.55}, "dipole_e_Å": 0.48}, {"state": "the surface after the step", "is": "a minimum", "lengths_Å": {"As112–O131": 1.84, "H132–O105": 0.97, "O131–H132": 2.13}, "stiff_vibrations_per_cm": [3692, 3773], "bonded_neighbours_Å": {"O105": "H132 0.97, Si82 1.62", "As112": "O98 1.79, O131 1.84, N114 1.81", "O131": "H133 0.97, As112 1.84", "H132": "O105 0.97"}, "bader_charges_e": {"O105": -1.46, "As112": 1.7, "O131": -1.25, "H132": 0.65}, "gap_eV": {"r²SCAN+rVV10": 4.49, "HSE06-D3(BJ)": 5.38}, "band_edges_from_the_vacuum_eV": {"r²SCAN+rVV10": {"highest_filled": -5.75, "lowest_empty": -1.26}, "HSE06-D3(BJ)": {"highest_filled": -6.41, "lowest_empty": -1.02}}, "dipole_e_Å": 0.52}, {"state": "the leaving gas", "is": "a molecule of C₂H₇N", "lengths_Å": {"H109–N123": 1.01}, "bonded_neighbours_Å": {"H109": "N123 1.01", "N123": "H109 1.01, C122 1.45, C124 1.45"}, "bader_charges_e": {"H109": 0.4, "N123": -1.14}, "homo_lumo_gap_eV": {"r²SCAN+rVV10": 5.13, "HSE06-D3(BJ)": 5.61}}]}, "structures": {"about": "Positions in Å of the reacting groups and the atoms that hold them, with the vacuum along +z. The slab is periodic in its plane, so two bonded atoms may be printed a cell apart. The minima and saddles are r²SCAN+rVV10's.", "the path's start": "Si82 3.48 2.72 12.86; O98 3.39 -1.38 13.75; O105 3.17 2.27 14.36; H109 3.15 1.34 14.81; As112 2.22 -1.37 15.13; N114 2.85 -2.81 16.05; C122 2.34 0.63 17.01; N123 3.11 0.12 15.88; C124 4.53 -0.03 16.23; H125 1.28 0.71 16.74; H126 2.44 0.00 17.90; H127 2.69 1.64 17.26; H128 4.67 -0.70 17.08; H129 5.09 -0.39 15.37; H130 4.92 0.96 16.50; O131 0.83 3.44 15.39; H132 1.77 3.31 15.14; H133 0.41 2.67 14.96", "the saddle": "Si82 3.47 2.80 12.94; O98 3.36 -1.71 14.01; O105 3.35 2.34 14.46; H109 3.44 0.98 16.31; As112 2.21 -0.32 14.64; N114 1.05 -1.51 15.38; C122 3.09 -0.66 17.47; N123 3.56 -0.02 16.23; C124 4.97 -0.32 15.91; H125 2.06 -0.36 17.65; H126 3.16 -1.74 17.36; H127 3.72 -0.34 18.31; H128 5.08 -1.39 15.74; H129 5.24 0.21 15.01; H130 5.61 -0.01 16.74; O131 1.50 1.48 15.79; H132 2.43 2.09 15.02; H133 0.66 1.69 15.36", "the path's end": "Si82 3.47 2.81 12.92; O98 3.37 -1.76 14.03; O105 3.38 2.39 14.46; H109 3.29 0.82 16.54; As112 2.18 -0.33 14.67; N114 1.00 -1.55 15.35; C122 3.20 -1.03 17.40; N123 3.54 -0.14 16.28; C124 4.95 -0.21 15.90; H125 2.15 -0.88 17.66; H126 3.37 -2.06 17.09; H127 3.83 -0.80 18.26; H128 5.19 -1.23 15.61; H129 5.13 0.45 15.05; H130 5.58 0.09 16.74; O131 1.48 1.30 15.82; H132 2.53 2.10 14.95; H133 0.65 1.56 15.41"}, "notes_on_the_results": {"doubts": ["The products apart lie below the path's end, so the surface or the molecule has rearranged, and the desorption energy is no plain binding energy."]}, "run_times": ["search for the lowest product with the learned potential PET-MAD and D3(BJ), 2 runs (133 to 140 atoms): 737 to 766 s each on 16 vCPUs (AMD EPYC).", "first guesses at the step's saddles with the learned potential PET-MAD and D3(BJ), 2 runs (133 to 140 atoms): 556 to 706 s each on 16 vCPUs (AMD EPYC).", "relaxations with a learned potential, and not DFT, 3 runs (123 to 133 atoms): 37 to 51 s each on one shared H100.", "checks of the proposed structures with the learned potential PET-MAD and D3(BJ), 3 runs (133 to 140 atoms): 72 to 992 s each on 8 vCPUs (AMD EPYC).", "search for the step's paths with the learned potential PET-MAD and D3(BJ) (133 atoms): 6,577 s on 16 vCPUs (AMD EPYC).", "searches for saddles and their ends with a learned potential, and not DFT, 3 runs (133 atoms): 24 to 220 s each on one shared H100.", "single points of a molecule or a capped cluster in HSE06-D3(BJ), ωB97M-V, r²SCAN+rVV10, in a triple-zeta basis, in PySCF, 7 runs (3 to 24 atoms): 15 to 163 s each on 8 vCPUs (AMD EPYC).", "CCSD(T) of a molecule or a capped cluster in a triple-zeta basis, with MP2 in a quadruple-zeta one, in PySCF, 5 runs (14 to 24 atoms): 231 to 2,702 s each on 16 vCPUs (AMD EPYC, Intel Xeon).", "CCSD(T) of a molecule or a capped cluster in a triple-zeta basis, with MP2 in a quadruple-zeta one, in PySCF, 2 runs (3 to 10 atoms): 9 to 22 s each on 8 vCPUs (AMD EPYC)."]}